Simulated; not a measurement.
{"formula": "Mo5Rh6Pd", "space_group": "Immm", "property": "relaxed structure and formation energy", "method": {"name": "r²SCAN", "program": "dft", "known_error": "On alloys and other crystals with few anions or none in our tests, it missed measured formation enthalpies by 0.05 eV per atom and volumes by 1.5% on average. Its competing phases and elements may have used any of our builds. Put on one zero, their energies agreed within 0.13 meV per atom in nine of ten, but about one magnetic run in fifty ended in another state."}, "notes": ["A learned potential took the relaxation's first steps, and DFT finished it. No distortion of lower symmetry was looked for, except any that an order of spins or orbitals brings, so the crystal may be unstable against one.", "The hull is built from a list of measured and predicted phases of these elements, in the same method. Most of those were relaxed by a learned potential and then loosely by DFT, which in a few left the potential's cell as it was.", "In our tests the cohesive energies of 22 transition metals missed by 0.4 eV per atom on average, and a compound carries its elements' errors in proportion.", "The states at the Fermi level are averaged over about 0.1 eV.", "A label such as Mo1 counts that element's sites, in the structure's order.", "The formation energy is relative to bcc Mo, fcc Rh and fcc Pd (ferromagnetic in r²SCAN, unlike the real metal; the moments lower that metal by about 10 meV per Pd atom).", "Our list of phases has no other structure of this formula, so none was compared."], "structure": {"cell": {"a": 3.872, "b": 7.737, "c": 11.576}, "sites": [["Mo", "2a", 0, 0, 0], ["Mo", "4i", 0, 0, 0.3287], ["Mo", "4j", 0.5, 0, 0.1655], ["Rh", "4h", 0, 0.2539, 0.5], ["Rh", "8l", 0, 0.2491, 0.1679], ["Pd", "2d", 0.5, 0, 0.5]], "relaxed_in": "r²SCAN", "before_relaxation": {"source": "a calculated one from the Alexandria database", "space_group": "Immm", "cell": {"a": 3.902, "b": 7.801, "c": 11.688}, "sites": [["Mo", "2a", 0, 0, 0], ["Mo", "4i", 0, 0, 0.3286], ["Mo", "4j", 0.5, 0, 0.1658], ["Rh", "4h", 0, 0.2544, 0.5], ["Rh", "8l", 0, 0.249, 0.1678], ["Pd", "2d", 0.5, 0, 0.5]]}}, "values": {"formation_energy_eV_per_atom": -0.154, "energy_above_hull_meV_per_atom": 48, "cohesive_energy_eV_per_atom": 5.56, "band_gap_eV": 0.0, "states_at_fermi_level_per_eV_per_atom": 0.6, "unenhanced_sommerfeld_coefficient_mJ_per_K2_per_mol_of_atoms": 1.41, "density_g_per_cm3": 11.53, "volume_Å3_per_atom": 14.45, "magnetic_order": "none", "dimensions_of_bonding": 3, "is_polar": false, "nearest_neighbours_Å": {"Mo–Rh": 2.68, "Rh–Pd": 2.75}, "neighbours": {"Mo1": "8 Rh (4 at 2.72 and 4 at 2.74 Å) and 4 Mo at 2.72 Å [cuboctahedron]", "Mo2": "8 Rh (2 at 2.68, 4 at 2.74 and 2 at 2.79 Å), 2 Mo at 2.70 Å and 2 Pd at 2.77 Å [cuboctahedron]", "Mo3": "8 Rh (2 at 2.70, 4 at 2.73 and 2 at 2.74 Å) and 4 Mo (2 at 2.70 and 2 at 2.72 Å) [cuboctahedron]", "Rh1": "6 Mo (2 at 2.70, 2 at 2.72 and 2 at 2.79 Å), 4 Rh at 2.74 Å and 2 Pd at 2.76 Å [cuboctahedron]", "Rh2": "7 Mo (1 at 2.68, 2 at 2.73 and 4 at 2.74 Å), 4 Rh (2 at 2.71 and 2 at 2.74 Å) and 1 Pd at 2.75 Å [cuboctahedron]", "Pd": "8 Rh (4 at 2.75 and 4 at 2.76 Å) and 4 Mo at 2.77 Å [cuboctahedron]"}, "shortest_distances_of_other_pairs_Å": {"Pd–Pd": 3.87}, "lowest_mixture_of_other_formulas": [{"formula": "MoRh2", "space_group": "Pnma", "share_of_atoms": 0.75, "formation_energy_eV_per_atom": -0.256, "structure_is_from": "Alexandria"}, {"formula": "MoPd2", "space_group": "Immm", "share_of_atoms": 0.125, "formation_energy_eV_per_atom": -0.079, "structure_is_from": "the Materials Project"}, {"formula": "Mo", "share_of_atoms": 0.125}], "energy_above_that_mixture_meV_per_atom": 48}, "notes_on_the_results": {"notes": ["No lower state came from starting with parallel or opposed spins."]}, "run_times": {"relaxation_and_ground_state": ["The learned potential PET-MAD, first guess at the structure, which DFT may not use (12 atoms): 10 s on 4 vCPUs (AMD EPYC).", "r²SCAN single point, 11 runs (12 atoms): from 16 s (189 k-points, light settings) to 68 s (189 k-points, spin-polarised, light settings) on 4 vCPUs (Intel Xeon), summing to 7.6 min.", "r²SCAN single point, 2 runs: 18 s (24 atoms, 144 k-points, spin-polarised, light settings) and 21 s (12 atoms, 540 k-points) on 16 vCPUs.", "r²SCAN relaxation, 2 runs (12 atoms): 21 s (288 k-points, 6 steps) and 22 s (540 k-points, 4 steps) on 16 vCPUs (Intel Xeon).", "r²SCAN single point with band energies (12 atoms, 288 k-points, bands at 192 k-points): 12 s on 16 vCPUs (AMD EPYC).", "Together these used 56 vCPU-minutes."]}}